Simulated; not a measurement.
{"property": "core-level binding energies and their shifts (XPS)", "surface": "bare Al(111)", "species": "CF2 (difluorocarbene), adsorbed whole. Its C is bonded to 2 Al of the surface.", "structure_from": "r²SCAN+rVV10 in our DFT code relaxed it, after a search with a learned potential. It's the lowest structure found in which the adsorbate stays whole, but the search also met a lower product of a reaction. In that functional it lies at -1.68 eV from the clean slab and the free adsorbate.", "series": ["Core levels after adsorption of CF2 on the close-packed faces of bare metals, changing the metal"], "slab": "The slab was cut from the bulk crystal, with 4 atomic layers. The lowest 2 are held at the bulk's places. Here its cell has 64 Al, C and 2 F in all, on 1.10 nm², which makes 0.91 of the added species per nm².", "definition": "A binding energy is the energy that takes one electron out of that atom's core shell, with the other electrons relaxed and the nuclei held, as in the main line of an X-ray photoelectron spectrum (XPS). It counts from the Fermi level. For a shift from a gas, the clean face's work function is added. A shift is this line less the other, so that a positive one is a higher binding energy. Its initial-state part is the change in the depth of the shell's Kohn–Sham level without a hole, and its final-state part is the rest, which is negative where the hole is better screened. Satellites, multiplets and vibrations are left out.", "method": "Plane-wave PAW DFT in VASP 6.6.1, in r²SCAN, RPBE and PBEsol, all on that one structure, with a cutoff of 450 eV, real-space projectors, Gaussian smearing of 0.15 eV, a Γ-centred 3×3 mesh, and the Coulomb kernel cut off across the vacuum. The PAW files are Al_GW, C and F. Each energy is the difference of two self-consistent total energies, with and without the hole (ΔSCF). The hole is spherical and has no spin, and the rest of the core is frozen. The runs have no spin. The electron goes to the Fermi level. Our own classical correction, for a charge and its mirror image with the calculated dipole, takes out the repulsion of the hole's periodic images. Charges are Bader's, from critic2, and count the hole's own. They're only a rough guide to a shift, since a hole makes its atom's basin swell, and the border between two atoms of one element moves easily. So a species' gain of Bader electrons overstates what the hole draws from the slab, most of all where its atom is bonded to the surface. A bond here is a distance within about 0.4 Å of the sum of two covalent radii.", "scale": "The calculation gives only differences, so each functional is made to match one measured line of each element, which no shift depends on: C 1s at 290.84 eV in CH4 gas (as given by Wang and Chong, 2025); F 1s at 694.31 eV in HF gas (as given by Beach, 1985); Al 2p3/2 at 72.7 eV from the Fermi level in aluminium (as given by Preobrajenski et al., 2021).", "known_errors": "Our lab check was on faces of metals, clean and with atoms or small molecules. r²SCAN missed 19 measured shifts of the substrate's own top atoms by 0.07 eV on average, or 20% of their mean size (RPBE by 0.06 eV and PBEsol by 0.06 eV), and by 0.1 at most, and had the right sign in 15 of the 15 of 0.2 eV or more. It missed 34 binding energies by 0.20 eV on average, or 0.05% (RPBE by 0.26 eV and PBEsol by 0.27 eV), and by 0.7 at most. In a change of those from one species or surface to another it missed by 0.29 eV, or 23% of the changes' mean size. That met our own marks. It had no case like this one, with such a species on this sort of substrate, so these values' errors may be larger. On the molecules by which we chose the PAW files, r²SCAN's shifts differed on average from those of all-electron PySCF, whose whole core relaxes, by 0.05 eV for C (1%; 10 molecules; 0.03 eV in the final-state part alone), 0.03 eV for F (3%; 8 molecules; 0.01 eV in the final-state part alone) and 0.15 eV for Al (6%; 6 molecules; 0.09 eV in the final-state part alone). In tests on Al, Cu or Ru, a line moved by 0.02 eV on average and 0.07 at most with the holes twice as far apart, at the same coverage (6 holes, in PBEsol); by 0.01 eV on average and 0.02 at most with a finer k-mesh (6 holes, in PBEsol); by 0.04 eV on average and 0.14 at most with a cutoff of 600 eV and exact projectors (6 holes, in r²SCAN). At the top of a tall species the holes' distance moved one by 0.11 eV. No thicker slab of a metal was tested. No shift of a surface species from a free molecule was checked against measurements, and such a one also has the error of the face's vacuum level. The lines are for this coverage, and include the field of the species in the other cells. In three PBEsol tests outside metals, a quarter of the coverage moved a line by 0.14 to 0.37 eV, or 14 to 27% of the species' change to the vacuum level. A line also depends on its structure: bonds 0.02 Å shorter moved one molecule's Hf 4f by 0.22 eV.", "substrate": {"about": "Its own lines are of a hole in a supercell of 64 atoms of the bulk crystal, at the slab's calculated lattice. The scales' crystals have lattices of their own, so even a pure metal's line can differ a little from the one that sets its scale.", "binding_energy_eV": {"Al 2p3/2": {"r²SCAN": 72.65, "RPBE": 72.64, "PBEsol": 72.64}}, "clean_face's_work_function_eV": {"r²SCAN": 4.07, "RPBE": 3.97, "PBEsol": 4.1}, "work_function_with_the_species_in_r²SCAN_eV": 4.54}, "lines": [{"line": "C 1s", "atom": "C1", "which_is": "C in CF2, bonded to 2 F, and to 2 Al of the surface", "atoms_like_it_with_itself": 1, "bond_lengths_ang": {"F": [1.38, 1.39], "surface Al": [2.08, 2.1]}, "height_over_the_clean_face's_outermost_heavy_atom_ang": 1.7, "binding_energy_eV": {"r²SCAN": 286.02, "RPBE": 286.03, "PBEsol": 286.27}, "shifts": [{"from": "free CF2's C bonded to 2 F", "eV": {"r²SCAN": -8.11, "RPBE": -7.87, "PBEsol": -7.74}, "initial-state_part_in_r²SCAN_eV": -2.19, "final-state_part_in_r²SCAN_eV": -5.92}], "in_r²SCAN": {"bader_charge_without_and_with_the_hole_e": [0.03, -0.24], "species'_gain_of_bader_electrons_with_the_hole": 0.69, "correction_for_the_hole's_images_already_included_eV": 0.0}}, {"line": "F 1s", "atom": "F2", "which_is": "F in CF2, bonded to C", "atoms_like_it_with_itself": 2, "bond_lengths_ang": {"C": [1.38]}, "height_over_the_clean_face's_outermost_heavy_atom_ang": 2.7, "binding_energy_eV": {"r²SCAN": 685.6, "RPBE": 685.63, "PBEsol": 685.75}, "shifts": [{"from": "free CF2's F bonded to C", "eV": {"r²SCAN": -5.82, "RPBE": -5.75, "PBEsol": -5.68}, "initial-state_part_in_r²SCAN_eV": -2.21, "final-state_part_in_r²SCAN_eV": -3.61}], "in_r²SCAN": {"bader_charge_without_and_with_the_hole_e": [-0.68, 0.01], "species'_gain_of_bader_electrons_with_the_hole": 0.61, "correction_for_the_hole's_images_already_included_eV": -0.04}}, {"line": "Al 2p3/2", "atom": "Al3", "which_is": "surface Al bonded to 9 Al, and to C of the species", "atoms_like_it_with_itself": 2, "bond_lengths_ang": {"Al": "2.79 to 2.98", "species C": [2.1]}, "height_over_the_clean_face's_outermost_heavy_atom_ang": 0.2, "binding_energy_eV": {"r²SCAN": 72.58, "RPBE": 72.61, "PBEsol": 72.63}, "shifts": [{"from": "the substrate's own line", "eV": {"r²SCAN": -0.07, "RPBE": -0.03, "PBEsol": -0.02}, "initial-state_part_in_r²SCAN_eV": -0.12, "final-state_part_in_r²SCAN_eV": 0.05}], "in_r²SCAN": {"bader_charge_without_and_with_the_hole_e": [0.73, -0.59], "correction_for_the_hole's_images_already_included_eV": 0.0}}], "agreement_of_the_functionals": {"shifts_whose_sign_they_agree_on": 2, "shifts_whose_sign_they_disagree_on": 0, "other_shifts_within_0.1_eV_of_zero_in_one_or_more": 1, "their_mean_span": "0.19 eV, or 4% of the shifts' mean size"}, "clean_face's_top_atoms'_binding_energies_in_r²SCAN_eV": ["Al bonded to 9 Al, 0.0 Å deep: 72.58", "Al bonded to 12 Al, 2.3 Å deep: 72.63"], "structure": {"about": "In Å, with z along the outward normal. The atoms with lines are numbered, and the rest of the species and the slab's nearest atoms follow.", "cell_ang": [[11.281, 0.0, 0.0], [-5.641, 9.77, 0.0], [0.0, 0.0, 20.0]], "atoms": ["C1 0.00 0.00 0.00", "F2 0.03 1.01 0.94", "Al3 1.45 0.10 -1.51", "F -0.01 -1.16 0.76", "Al -1.44 0.12 -1.50", "Al 4.24 0.08 -1.67", "Al 2.82 2.53 -1.72", "Al 2.82 -2.35 -1.71", "Al 0.01 -2.46 -1.80", "Al 0.01 0.87 -3.91", "Al 0.01 2.62 -1.77", "Al 2.82 0.88 -4.00", "Al 1.43 -1.52 -4.02"]}, "run_times": ["the ground state of a slab in VASP, in PBEsol and then RPBE and then r²SCAN (67 atoms): 539 s on 16 vCPUs (Intel Xeon).", "a core hole of a slab in VASP, in PBEsol and then RPBE and then r²SCAN, 3 runs (67 atoms): 329 to 634 s each on 16 vCPUs (Intel Xeon)."]}